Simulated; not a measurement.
{"formula": "Fr2LiMnO4", "space_group": "Cmc2_1", "property": "Bader charges", "method": {"name": "r²SCAN+U (U = 1.7 eV on Mn), with Bader's analysis of the density", "program": "our DFT code", "known_error": "In our tests on over 100 crystals, our DFT code's and VASP's mean charges of an element differed by 0.01 e in the median, and by about 0.3 e at most, in perchlorates, where our DFT code's match a calculation with all the electrons."}, "notes": ["A Bader charge is not an oxidation state: in a salt it's usually smaller, and in an alloy it also counts how the atoms share the space.", "Our own script averages the atoms' charges, and gives any maximum of the density on a bond between two like atoms of a non-metal or metalloid to those atoms.", "The values leave out spin–orbit coupling.", "The remaining notes are on the crystal's structure and ground state.", "Nearly all the compounds of Fr from which the hull is built are copies of like elements' compounds, so a missing competing phase is likelier than usual.", "In our tests on oxides, the gap in r²SCAN with a U missed measured ones by 0.5 eV on average, and was about as often too wide as too narrow.", "r²SCAN+U can choose the wrong magnetic order, or give one to a crystal that really has none."], "caution": "The crystal's structure or ground state is in some doubt; see the notes after the results.", "structure": {"cell": {"a": 6.064, "b": 12.461, "c": 8.289}, "sites": [["Fr", "4a", 0, 0.0742, 0], ["Fr", "4a", 0, 0.3942, 0.1393], ["Li", "4a", 0, 0.2095, 0.4176], ["Mn", "4a", 0, 0.2976, 0.6991], ["O", "4a", 0, 0.1651, 0.6467], ["O", "4a", 0, 0.3582, 0.5153], ["O", "8b", 0.2317, 0.329, 0.8022]], "relaxed_in": "r²SCAN+U (U = 1.7 eV on Mn)", "starting_structure": "a guess, made by putting other elements into another crystal's structure, with its cell estimated from like compounds, by learned potentials and a fit to DFT's volumes"}, "values": {"mean_charges_e": {"Fr": 0.87, "Li": 0.9, "Mn": 1.94, "O": -1.14}, "mean_basin_volumes_Å3": {"Fr": 37.8, "Li": 3.1, "Mn": 7.8, "O": 17.6}}, "ground_state": {"method": "r²SCAN+U", "program": "our DFT code", "energy_above_hull_meV_per_atom": 0, "magnetic_order": "antiferromagnetic", "kind_of_order_is_decided_in_this_method": false}, "notes_on_the_results": {"notes": ["The remaining notes are on the crystal's structure and ground state.", "The magnetic order is undecided, since the lowest states are too close to rank with confidence.", "The gap depends on the order: in r²SCAN+U and on the same k-points, another state, with a net moment of 2.0 μB per formula unit, has a gap that is 0.06 eV narrower."]}, "run_times": {"this_property": ["Our DFT code, r²SCAN+U single point with Bader charges (16 atoms, 144 k-points, spin-polarised): 62 s on 16 vCPUs (Intel Xeon)."]}}